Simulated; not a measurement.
{"formula": "Ag5PTe2S4", "space_group": "Amm2", "property": "optical response and colour of a metal", "method": {"name": "r²SCAN", "program": "dft", "known_error": "In our tests on 21 metals, its reflectance near 633 nm missed the measured one by 4 percentage points in the median, but by 19 to 28 in copper, TiN and AuAl₂, and in an earlier test by 38 in VN."}, "notes": ["The spectrum is that of independent particles, without local fields or spin–orbit coupling. The free electrons' damping isn't calculated, but taken as 0.1 eV. The transitions between bands are smeared by 0.1 eV, and their lifetimes, which would smooth peaks and dips, are left out.", "A reflectance is a flat surface's at normal incidence, and the colour is that of its mirror reflection in daylight. They and ε are means over polarisations. The film is free-standing and has that mean ε, and the sunlight is AM1.5G. The sphere is far smaller than the wavelength, and a value for a range is a mean over photon energy. The dip is the lowest clear local minimum from 390 to 750 nm, and its place is only rough.", "r²SCAN puts the filled d bands of Ag too high, so any transitions from them begin too low, in a true metal by some tenths of an eV.", "The remaining notes are on the crystal's structure and ground state.", "r²SCAN puts Cu's and Ag's filled d levels too high, so such a compound's gap is typically 0.6 to 1.1 eV too narrow, and can close."], "caution": "Some of these results are doubtful; see the notes after them.", "structure": {"cell": {"a": 8.122, "b": 11.339, "c": 6.024}, "sites": [["Ag", "2a", 0, 0, 0], ["Ag", "8f", 0.2972, 0.1884, 0.4881], ["P", "2b", 0.5, 0, 0.0679], ["Te", "4d", 0, 0.205, 0.7283], ["S", "4c", 0.289, 0, 0.2592], ["S", "4e", 0.5, 0.1476, 0.8657]], "relaxed_in": "r²SCAN", "starting_structure": "a calculated one from the Alexandria database"}, "values": {"unscreened_plasma_energy_of_free_electrons_eV": null, "polarisation_of_plasmon_and_onset": "none, as they are those of the mean ε", "lowest_plasmon_eV": null, "interband_onset_eV": null, "reflectance_percent": {"450 nm": 30, "550 nm": 31, "633 nm": 35, "650 nm": 35}, "permittivity_at_633_nm": {"ε1": 7.9, "ε2": 7.3}, "dip_in_reflectance": {"wavelength_nm": 500, "reflectance_percent": 28}, "interband_ε2": {"0.5 eV": 16, "0.75 eV": 2.7, "1 eV": 1.3, "1.25 eV": 1.5, "1.5 eV": 4.1, "2 eV": 7.2, "3 eV": 6.6, "5 eV": 7.3}, "colour_CIELAB": {"L*": 63, "a*": 4, "b*": 2, "C*": 5}, "sunlight_absorbed_by_an_opaque_piece_percent": 68, "daylight_through_a_10_nm_film_percent": 56, "width_of_hyperbolic_range_eV": 0.54, "absorption_of_a_small_sphere_in_water_um2_per_um3": {"400 to 700 nm": 10, "700 to 1350 nm": 3.6}, "mean_interband_ε2_from_800_to_2500_nm": 3.2}, "ground_state": {"method": "r²SCAN", "program": "dft", "energy_above_hull_meV_per_atom": 61, "magnetic_order": "none"}, "notes_on_the_results": {"notes": ["In this method it is a semimetal, whose few free carriers depend on how the Fermi level is smeared. Their plasma energy comes out about 0.6 eV (0.1 along a, 0.3 along b and 1.0 along c), which is too rough to count as a value, and the plasmon gets none either.", "Up to 8 eV, the mean ε₂ of the transitions between bands has local peaks of 7.3 at 2.0 eV and 8.4 at 4.2 eV. It is already over 1 at 0.3 eV, the lowest energy that is looked at, so no onset is given.", "At 633 nm, by axis, ε is 12 + 2.3i along a, 9.0 + 5.3i along b and 2.8 + 14i along c. Depending on the polarisation, it reflects 31% along a, 29% along b and 45% along c, a contrast of 16 points.", "Between 0.5 and 5 eV, a small sphere of it in water absorbs with its most prominent peak at 0.98 eV, where its cross-section for each volume is 13 μm² per μm³ and ε is −3.2 + 2.7i for the polarisation that absorbs most. By 5 eV that cross-section has risen further, to 48. The sphere's plasmon needs ε₁ near −3.5 and a small ε₂.", "From 0.45 eV to 0.99 eV the crystal is hyperbolic: ε₁ is negative for one polarisation and positive for another, and in both larger in size than ε₂. The loss matters least at 0.72 eV, where ε is 9.1 + 0.50i along a, 7.2 + 1.2i along b and −21 + 8.0i along c. Its lower end is set by the negative ε₁, and just beyond it ε is −72 + 75i along c. Its upper end is set by the negative ε₁, and just beyond it ε is −2.3 + 2.6i along c.", "The remaining notes are on the crystal's structure and ground state.", "Started from a learned potential's guess instead, DFT relaxes the crystal into another form, with space group Amm2 and 23.53 Å³ per atom, which is 11 meV per atom lower, and which the energy above the hull doesn't count."]}, "run_times": {"this_property": ["r²SCAN single point with independent-particle optics (12 atoms, 144 k-points, 78 empty bands): 21 min on 16 vCPUs (AMD EPYC)."]}}